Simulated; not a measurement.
{"formula": "RbSrMnBr5", "space_group": "C2/c", "property": "Bader charges", "method": {"name": "r²SCAN+U+rVV10 (U = 1.7 eV on Mn), with Bader's analysis of the density", "program": "our DFT code", "known_error": "In our tests on over 100 crystals, our DFT code's and VASP's mean charges of an element differed by 0.01 e in the median, and by about 0.3 e at most, in perchlorates, where our DFT code's match a calculation with all the electrons."}, "notes": ["Sites are numbered by element in the order of the structure's list, and are given only where an element's atoms differ by 0.05 e or more.", "A Bader charge is not an oxidation state: in a salt it's usually smaller, and in an alloy it also counts how the atoms share the space.", "Our own script averages the atoms' charges, and gives any maximum of the density on a bond between two like atoms of a non-metal or metalloid to those atoms.", "The remaining notes are on the crystal's structure and ground state.", "In our tests on five chlorides and bromides, the gap in r²SCAN with a U was up to 1.5 eV too narrow.", "r²SCAN+U+rVV10 can choose the wrong magnetic order, or give one to a crystal that really has none."], "caution": "The crystal's structure or ground state is in some doubt; see the notes after the results.", "values": {"mean_charges_e": {"Rb": 0.87, "Sr": 1.59, "Mn": 1.32, "Br": -0.76}, "charges_of_unlike_sites_e": {"Br1": -0.8, "Br2": -0.74, "Br3": -0.75}, "mean_basin_volumes_Å3": {"Rb": 30.4, "Sr": 19.6, "Mn": 15.3, "Br": 45.1}}, "structure": {"cell": {"a": 9.537, "b": 13.017, "c": 10.379, "beta": 112.29}, "sites": [["Rb", "4e", 0, 0.3561, 0.25], ["Sr", "4a", 0, 0, 0], ["Mn", "4e", 0, 0.683, 0.25], ["Br", "4e", 0, 0.102, 0.25], ["Br", "8f", 0.1288, 0.2092, 0.6271], ["Br", "8f", 0.1723, 0.4294, 0.9457]], "relaxed_in": "r²SCAN+U+rVV10 (U = 1.7 eV on Mn)", "starting_structure": "a calculated one from the Alexandria database"}, "ground_state": {"method": "r²SCAN+U+rVV10", "program": "our DFT code", "energy_above_hull_meV_per_atom": 78, "magnetic_order": "ferromagnetic", "kind_of_order_is_decided_in_this_method": false}, "notes_on_the_results": {"notes": ["The basins leave out 2% of the cell, where the density is under 0.001 electrons per bohr³.", "The remaining notes are on the crystal's structure and ground state.", "The magnetic order is undecided, since the lowest states are too close to rank with confidence.", "The gap depends on the order: in r²SCAN+U+rVV10 and on the same k-points, another state, with opposed spins and no net moment, has a gap that is 0.28 eV wider."]}, "run_times": {"this_property": ["Our DFT code, r²SCAN+U+rVV10 single point with Bader charges (16 atoms, 84 k-points, spin-polarised): 58 s on 16 vCPUs (Intel Xeon)."]}}